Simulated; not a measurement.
{"formula": "AgCd2GaS4", "space_group": "Pmn2_1", "property": "relaxed structure and ground state", "method": {"name": "r²SCAN+D3", "program": "dft", "in_general": "The crystal is relaxed with density functional theory in a plane-wave PAW code, using r²SCAN+D3, with spin. That is r²SCAN, a meta-GGA functional, with the D3(BJ) correction for dispersion forces. DFT starts from a learned potential's guess (PET-MAD or PET-OMat) where that lies near the starting structure, and from the starting structure too where the guess goes far. A few collinear magnetic orders are tried wherever a moment survives, and the relaxation keeps the starting symmetry unless such an order lowers it. All this is at 0 K, for perfectly ordered crystals, without zero-point energy, spin–orbit coupling or a Hubbard U. D3 adds an attraction between pairs of atoms, whose strength goes by their elements and their numbers of neighbours. It is used with Becke–Johnson damping and without its three-body term. D4 has one, but its pair terms differ too, since they depend on charges and have other fitted numbers. In the binding between layers, chains or molecules, that difference outweighed the triples in about half of 38 crystals that we compared. For some elements the pairs' strength can change abruptly with the number of neighbours, which put steps of up to 75 meV per atom in the energies of their measured crystals as we scaled the cells. Such steps turned up with Cr, Mn, Fe, Co, Ni, Ge, Mo, Tc, Ru, Pd, In, Sn, W, Re, Tl and Pb, though seldom with some of them."}, "values": {"volume_Å3_per_atom": 23.09, "density_g_per_cm3": 4.77, "formation_energy_eV_per_atom": -0.713, "band_gap_eV": 1.63, "least_direct_gap_eV": 1.63, "magnetic_order": "none"}, "structure": {"cell": {"a": 8.129, "b": 6.887, "c": 6.599}, "sites": [["Ag", "2a", 0, 0.1607, 0], ["Cd", "4b", 0.2472, 0.3236, 0.4948], ["Ga", "2a", 0, 0.8233, 0.499], ["S", "2a", 0, 0.1343, 0.6152], ["S", "2a", 0, 0.821, 0.1547], ["S", "4b", 0.2329, 0.6747, 0.6115]], "relaxed_in": "r²SCAN+D3", "starting_structure": "a measured one from the Crystallography Open Database", "before_relaxation": {"space_group": "Pmn2_1", "cell": {"a": 8.139, "b": 6.939, "c": 6.601}, "sites": [["Ag", "2a", 0, 0.161, 0], ["Cd", "4b", 0.2477, 0.3264, 0.4972], ["Ga", "2a", 0, 0.8257, 0.5002], ["S", "2a", 0, 0.1394, 0.6132], ["S", "2a", 0, 0.8222, 0.1461], ["S", "4b", 0.2357, 0.6725, 0.6132]]}}, "measured": ["Measured at an unlisted temperature: a = 8.139 Å, b = 6.939 Å and c = 6.601 Å (Pervukhina et al., Acta Crystallographica E, 2005; COD 2205826). The relaxed volume is 0.9% smaller. In the measured cell, the relaxed fractional coordinates put every atom within 0.06 Å of its measured place."], "notes_on_the_results": {"notes": ["Relaxed AgCd₂GaS₄: space group Pmn2_1, 16 atoms in the primitive cell, 23.09 Å³ per atom, 4.77 g/cm³", "Neighbours: Ag has 4 S (2 at 2.55 and 2 at 2.56 Å) [AgS₄ tetrahedron, angles 107 to 116°]. Cd has 4 S (2 at 2.52, 1 at 2.53 and 1 at 2.54 Å) [CdS₄ tetrahedron]. Ga has 4 S (1 at 2.27 and 3 at 2.28 Å) [GaS₄ tetrahedron]. S1 has 1 Ga at 2.28 Å, 2 Cd at 2.52 Å and 1 Ag at 2.55 Å. S2 has 1 Ga at 2.27 Å, 2 Cd at 2.52 Å and 1 Ag at 2.55 Å. S3 has 1 Ga at 2.28 Å, 2 Cd at 2.53 and 2.54 Å and 1 Ag at 2.56 Å. The shortest Ag–Cd distance is 3.92 Å and Cd–Ga 3.98 Å.", "Formation energy: −0.713 eV per atom, from fcc Ag (space group Fm-3m), hcp Cd (space group P6_3/mmc), α-Ga (space group Cmce) and orthorhombic S₈ (space group Fddd).", "Magnetism: no moments survive from a start with parallel spins.", "Band gap (r²SCAN+D3): 1.63 eV, direct, at Γ."]}, "run_times": {"this_calculation": ["r²SCAN+D3 single point, 2 runs (16 atoms): 43 s (36 k-points, spin-polarised) and 49 s (120 k-points) on 4 vCPUs.", "r²SCAN+D3 relaxation (16 atoms, 36 k-points, 4 steps): 7 s on 16 vCPUs (AMD EPYC).", "r²SCAN+D3 single point with band energies (16 atoms, 36 k-points, bands at 66 k-points): 14 s on 16 vCPUs (AMD EPYC).", "r²SCAN+D3 single point with band energies (16 atoms, 36 k-points, bands at 4 k-points): 28 s on 4 vCPUs (Intel Xeon).", "s-dftd3, D3 dispersion energies at several volumes (16 atoms): 1 s on 4 vCPUs (AMD EPYC).", "Together these used 14 vCPU-minutes."]}}